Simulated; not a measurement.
{"formula": "Ca2TiO4", "space_group": "Pnma", "property": "point defect", "of": {"defect": "Ca vacancy", "site": ["Ca", "4a", 0, 0, 0]}, "method": {"name": "r²SCAN supercell at one k-point, searched from several starting structures in PBEsol, corrected for its size, and set against HSE06's band edges", "program": "VASP 6.6.1, with our DFT code for the band edges and the permittivity, and pydefect 0.10.1 for the correction", "known_error": "This sort of defect wasn't checked systematically, but donors' levels deeper than 0.1 eV were 0.4 eV from measured ones on average, and anion vacancies' 0.6 eV, and localised holes were up to 0.8 eV too deep; formation energies were 0.5 eV off for Schottky and Frenkel pairs, nearly all in halides, and a like calculation of neutral oxygen vacancies was 0.8 eV off."}, "notes": ["At a charge of 0 or above, the vacancy's holes can bond the anions around it in many ways. So further starting structures brought those anions together, or moved one towards the empty site. The most promising new structures, if any, were also relaxed in r²SCAN, and count where it finds them clearly lower. A still lower one isn't ruled out.", "Each charge's spin was chosen at a k-point that splits degenerate levels, and in PBEsol unless another came close there, so a higher one may be the true one. Only the nearest neighbours are listed, so longer bonds may be left out. In such a compound of Ti, HSE06's gap may be too wide as well as too narrow, and the levels' depths err with it. The edges' error also passes into the formation energies of charged states, and of those with a shallow or localised carrier.", "The remaining notes are on the crystal's structure and ground state.", "In a wide-gap oxide of Ti, V, Nb, Ta, Mo or W, the gap in r²SCAN is typically 0 to 15% below the measured edge of absorption, by our tests."], "caution": "Some of these results are doubtful; see the notes after them.", "structure": {"cell": {"a": 11.356, "b": 6.754, "c": 5.39}, "sites": [["Ca", "4a", 0, 0, 0], ["Ca", "4c", 0.2223, 0.25, 0.4929], ["Ti", "4c", 0.4038, 0.25, 0.9351], ["O", "4c", 0.0479, 0.25, 0.7152], ["O", "4c", 0.4071, 0.25, 0.2755], ["O", "8d", 0.1633, 0.5397, 0.2802]], "relaxed_in": "r²SCAN", "starting_structure": "a guess, made by putting other elements into another crystal's structure, and relaxing or resizing it with learned potentials"}, "values": {"host_band_gap_eV": 5.83, "stable_charges": [0, -1, -2], "further_charges_may_be_stable": true, "transition_levels": [{"charges": "0/-1", "above_valence_band_eV": null, "below_conduction_band_eV": null}, {"charges": "-1/-2", "above_valence_band_eV": 2.08, "below_conduction_band_eV": 3.75, "kind": "hole localised at the defect"}], "formation_energy_with_fermi_level_at_valence_band_top_eV": {"+2": 3.59, "0": null, "-1": 5.74, "-2": 7.82}, "formation_energy_with_fermi_level_in_mid_gap_eV": 1.99, "growth_for_these_energies": {"favours_the_defect": "most", "chemical_potentials_from_elements_at_0_K_eV": {"Ca": -5.37}, "in_equilibrium_with": ["O₂ gas at 1000 K and 1 bar", "solid CaTiO₃ from the Materials Project"]}, "opposite_growth": {"chemical_potentials_from_elements_at_0_K_eV": {"Ca": -1.22}, "in_equilibrium_with": ["solid CaO from the Materials Project", "solid TiO from the Materials Project"], "adds_to_formation_energy_eV": 4.15}, "unpaired_electrons": {"0": 2, "-1": 1, "-2": 0}, "capture_of_a_carrier": {"charge_before": -1, "captures": "electron", "zero_phonon_line_eV": 3.75, "relaxation_energy_eV": 0.92, "mean_phonon_energy_meV": 67, "huang_rhys_factor": 13.6, "classical_barrier_to_nonradiative_capture_eV": 2.2, "emission_peak_if_radiative_eV": 2.84, "emission_width_at_300_K_eV": 0.63}}, "ground_state": {"method": "r²SCAN", "program": "our DFT code", "energy_above_hull_meV_per_atom": 0, "magnetic_order": "none"}, "notes_on_the_results": {"notes": ["Charges from +2 to −2 were calculated, in a supercell of 112 atoms whose images lie 12.7 Å apart. There, at one mean-value k-point, away from Γ, VASP relaxed 41 defect structures with PBEsol, and then, with r²SCAN, the best at each charge that the defect held. A relaxation stops, often at its first step in the second functional, once it is predicted to gain under 4 meV more in the first or 8 meV in the second, and that gain is counted. One that runs out of steps may have up to 50 meV left. The size correction (after Kumagai and Oba) uses a static permittivity of 8.2 to 8.6 by axis. Of two sites it is on the one that is lowest at a charge of −2, by 0.74 eV in PBEsol. Its other charges were started only there, and on another site its levels may differ.", "Aligned by the mean electrostatic potential, HSE06's valence-band top lies 0.69 eV below r²SCAN's, and its conduction-band bottom 0.40 eV above r²SCAN's, whose gap is 4.74 eV with the supercell's settings. Unless it is said below, a deep level stays put while those edges move, so its depth changes by that edge's shift.", "At the level (−1/−2) the hole is localised on a single O (one with 2 Ca and 1 Ti neighbours). Its energy is taken from the orbital that it empties, in the distorted cell with that orbital filled, since r²SCAN would spread it out, and moves with the valence-band top from r²SCAN to HSE06.", "At a charge of −2, its 6 nearest O (at first 2.33 to 2.41 Å away) move about 0.2 Å outwards. At a charge of 0, with two unpaired electrons and 67% of the atoms' spin on four O, its 6 nearest O (at first 2.33 to 2.41 Å away) move by up to 0.2 Å outwards. At a charge of +2, with two unpaired electrons and 77% of the atoms' spin on four O, one O atom nearby moves 2.5 Å, and then has 1 O at 1.38 Å. At a charge of −1 the defect has the localised hole. 74% of its orbital is on one O, with 14% on another O nearby. The first O's bond to Ti, of 1.80 Å, lengthens by 0.11 Å, and its 2 bonds to Ca, of 2.26 to 2.36 Å, lengthen by 0.13 Å.", "At a charge of −1 the defect can capture an electron from the conduction-band bottom, which frees 3.75 eV. The atoms then move, by 1.7 amu^½ Å in mass-weighted distance, and give 0.92 eV to phonons, so the emission peaks at 2.84 eV. Of that relaxation, 0.28 eV is the correction for the cell's size, mostly for the ions' polarisation beyond it. The motion and its forces are only those within the cell. By the forces that set off that motion, the phonons' mean energy is 67 meV, and so the Huang–Rhys factor is 14. That makes the band 0.58 eV wide at half its height in the cold, and 0.63 eV at 300 K. The two states' parabolas cross 2.2 eV up, which is the classical barrier to capture without light. Any error in HSE06's gap passes into these energies. Stiff modes rule the phonons' mean energy, so the Huang–Rhys factor is a lower bound. The electron is taken from its band's edge, though by this method it first traps itself in this crystal, by 0.63 eV, which would lower the zero-phonon line by as much. In our tests in GaN, this method's emission peaks were 0.15 to 0.9 eV too low.", "At a charge of 0 the second hole comes out 1.32 eV less deep than the first, but from plain r²SCAN, which tends to spread such carriers. So that charge may well lie lower, and its energy and levels aren't settled. By this method a hole also traps itself in the perfect crystal, by 0.49 eV, so no more than the rest of its depth binds it to the defect. Whether a charge more positive than 0 is stable isn't known, since that turns on an energy that this method can't give.", "These numbers aren't settled, and are only for information. With the Fermi level at the valence-band top, the formation energy came out at 4.40 eV at a charge of +1 and 4.98 eV at 0. Counted from the valence-band top, the runs put the level (+2/0) at 0.69 eV and the level (0/−1) at 0.76 eV.", "O₂ is taken as no richer than at 1000 K and 1 bar, and all else is at 0 K. With the Fermi level less than 1.92 eV below the conduction-band bottom its energy is below zero, so it would form until it had pushed the Fermi level back."]}, "run_times": {"this_property": ["Our DFT code, r²SCAN single point (28 atoms, 24 k-points): 15 s on 4 vCPUs (AMD EPYC).", "Our DFT code, HSE06 single point (28 atoms, 18 k-points): 84 s on 16 vCPUs (AMD EPYC).", "Our DFT code, r²SCAN single point with band energies (28 atoms, 64 k-points, bands at 4 k-points): 12 s on 16 vCPUs (AMD EPYC).", "Our DFT code, r²SCAN DFPT Γ-point phonons, permittivity and Born charges with their ground state (28 atoms, 24 k-points, further k-points of its own for the field's response): 58 s on 16 vCPUs (AMD EPYC).", "pydefect, finite-size charge corrections, 44 runs: 2 to 3 s each on 4 vCPUs, summing to 1.7 min.", "Its runs, timed or not, include those on the perfect crystal, and any on an element, but not those behind its hull of competing phases."]}}